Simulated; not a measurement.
{"formula": "LaNi2Al3", "space_group": "Cmcm", "property": "dilute substitutional solute", "of": {"solute": "Mo"}, "method": {"name": "r²SCAN supercell, relaxed in a fixed cell and corrected for its strain", "program": "dft", "known_error": "In pure non-magnetic metals, plain r²SCAN missed 22 measured heats of solution by 0.13 eV on average and up to 0.5, 32 changes of volume by 0.6 Å³ and up to 3.8, with transition metals' the worst, and 18 bindings with a vacancy by 0.07 eV and up to 0.2, and all three heats at saturation were 0.3 to 0.7 eV too high; no compound was checked."}, "notes": ["One atom of Mo took the place of one of Ni or Al or La in a supercell of 48 atoms that repeats every 9.3 Å, and the atoms were relaxed in the fixed cell. Each of four unlike sites was calculated.", "An element's sites are numbered in the order in which the structure lists them."], "caution": "The crystal's structure or ground state is in some doubt; see the notes after the results.", "structure": {"cell": {"a": 10.213, "b": 7.765, "c": 5.098}, "sites": [["La", "4c", 0, 0.1499, 0.25], ["Ni", "8e", 0.3014, 0, 0], ["Al", "4c", 0, 0.5623, 0.25], ["Al", "8g", 0.1993, 0.7772, 0.25]], "relaxed_in": "r²SCAN", "starting_structure": "a measured one from the Crystallography Open Database"}, "values": {"replaces": "Ni", "heat_of_solution_from_its_element_eV": 1.33, "chemical_potential_of_the_replaced_atom_for_that_heat_from_its_element_eV": -0.86, "replaces_at_saturation": "Al", "site_at_saturation": ["Al", "4c", 0, 0.5623, 0.25], "heat_of_solution_at_saturation_eV": 1.43, "change_of_volume_Å3_per_solute_atom": 12.8}, "ground_state": {"method": "r²SCAN", "program": "dft", "energy_above_hull_meV_per_atom": 0, "magnetic_order": "none"}, "notes_on_the_results": {"notes": ["Its heat of solution on Ni is 1.33 eV, counted from bcc Mo (space group Im-3m). That is for the growth of the host that favours the solute most, with a chemical potential, counted from the element at 0 K, of −0.86 eV for Ni, in equilibrium with solid LaNi₂Al₅ from the Materials Project and solid LaAl₂ from the Materials Project. The heat would be 1.41 eV on Al1, 1.83 eV on Al2 and 2.91 eV on La, in the growth that favours each. So those differences needn't be site preferences. The Mo prefers the site of Ni to that of Al1 by 0.47 eV where the host is grown poorest in Ni, the site of Al1 to that of Ni by 0.38 eV where it is poorest in Al, and the site of Ni to that of Al1 by 0.38 eV where it is poorest in La. At saturation the heat on Al1 is 1.43 eV, with chemical potentials, counted from the elements at 0 K, of −0.02 eV for Mo and −0.96 eV for Al, in equilibrium with solid Mo₃Al from the Materials Project and solid LaNi₂Al from Alexandria. That heat depends on how stable solid LaNi₂Al really is, for which only a predicted structure was used. The higher the heat at saturation, the less dissolves.", "With the Mo on Ni, relaxing moves the nearest atoms: 6 Al by 0.10 Å outwards on average; 2 Ni by 0.04 Å inwards. The Mo ends 0.12 Å off the site, and as nearest neighbours has 6 Al at 2.49 to 2.60 Å and 2 Ni at 2.51 Å. By the cell's stress and the host's bulk modulus, each atom of Mo would swell the crystal by 12.8 Å³, or 76% of a mean atom's volume. For the fixed cell's strain, 0.05 eV has been taken off its energy there. For a large misfit, larger cells changed the heats by up to 0.2 eV in our three tests, and may change them by more. The Mo has next to no moment.", "On Al1 the Mo would change the volume by +3.6 Å³, and has 4 Ni at 2.46 Å and 4 Al at 2.68 to 2.73 Å. On Al2 it would change the volume by +4.3 Å³, and has 4 Ni at 2.39 to 2.49 Å and 3 Al at 2.73 to 2.78 Å. On La it would change the volume by −12.5 Å³, ends 0.63 Å off the site, and has 9 Al at 2.64 to 3.13 Å.", "No site between the atoms was calculated. Each cell was relaxed again after the Mo had been pushed 0.3 Å off its place, so that no symmetry could hold it. That gained no more than 0.02 eV. A lower form may still have been missed. Zero-point motion and the entropy of vibrations are left out.", "The remaining notes are on the crystal's structure and ground state.", "Learned potentials relaxed some other structures of this formula and put them higher, and DFT didn't calculate them, so one may still be lower."]}, "run_times": {"this_property": ["Choice of a supercell: 2 s on 16 vCPUs (Intel Xeon).", "r²SCAN single point (12 atoms, 768 k-points): 36 s on 4 vCPUs (Intel Xeon 6975P-C).", "r²SCAN single point, 10 runs: from 12 s (12 atoms, 768 k-points) to 2.1 min (48 atoms, 192 k-points) on 16 vCPUs, summing to 11 min.", "r²SCAN relaxation in a fixed cell, 12 runs (48 atoms, 3×3×3 k-mesh): from 26 s (4 steps) to 66 s (7 steps) on 16 vCPUs (AMD EPYC), summing to 8.2 min.", "Together these used 5.3 vCPU-hours.", "Its runs, timed or not, include those on the perfect crystal, but not any shared ones behind its elements' energies and its competing phases."]}}